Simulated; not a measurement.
{"formula": "TiV2S4", "space_group": "C2/m", "property": "electric field gradients and quadrupole couplings", "method": {"name": "r²SCAN", "program": "dft", "known_error": "In our tests on 74 crystals, none a known magnet or with a U, 83 quadrupole couplings lay typically 10% from the measured ones, but small ones can be far off, and in four salts with nearly degenerate d orbitals Fe's Mössbauer splittings were mostly 1.6 to 3 times too large."}, "notes": ["The gradients are for atoms at rest. Vzz is the tensor's principal value of largest size. A coupling is the size of eQVzz/h, for the isotope's tabulated quadrupole moment Q (Stone, IAEA, INDC(NDS)-0833, 2021). A site's number counts its element's sites in the structure's order.", "The gradients are those of the magnetic state, whose order, uneven filling of the orbitals or slight distortion can give a site a gradient or an asymmetry that the structure's symmetry forbids. Where it makes a site's atoms differ, the largest is given. An NQR line leaves out the hyperfine field of that order, which would split it.", "The remaining notes are on the crystal's structure and ground state.", "Without a U, r²SCAN can turn an insulating sulfide or selenide with moments into a metal, as r²SCAN did GaV₄S₈ in our tests, though most such metals had no gap in HSE06 either.", "r²SCAN can give a metal moments that are too large, or that the real one lacks, and can choose the wrong order."], "caution": "Some of these results are doubtful; see the notes after them.", "structure": {"cell": {"a": 12.833, "b": 3.506, "c": 6.031, "beta": 118.18}, "sites": [["Ti", "2a", 0, 0, 0], ["V", "4i", 0.2577, 0, 0.2804], ["S", "4i", 0.1204, 0, 0.4514], ["S", "4i", 0.3702, 0, 0.0314]], "relaxed_in": "r²SCAN", "starting_structure": "a guess, made by putting other elements into another crystal's structure, and relaxing or resizing it with learned potentials"}, "values": {"sites": {"Ti": {"Vzz_1e21_V_per_m2": -4.35, "asymmetry": 0.84, "isotope": "49Ti", "quadrupole_coupling_size_MHz": 26.0, "highest_NQR_line_MHz": 5.15}, "V": {"Vzz_1e21_V_per_m2": 1.13, "asymmetry": 0.88, "Vzz_axis": "towards a neighbouring S", "isotope": "51V", "quadrupole_coupling_size_MHz": 1.42, "highest_NQR_line_MHz": 0.279}, "S1": {"Vzz_1e21_V_per_m2": -2.01, "asymmetry": 0.4, "isotope": "33S", "quadrupole_coupling_size_MHz": 3.37, "highest_NQR_line_MHz": 1.73}, "S2": {"Vzz_1e21_V_per_m2": -2.87, "asymmetry": 0.02, "isotope": "33S", "quadrupole_coupling_size_MHz": 4.81, "highest_NQR_line_MHz": 2.41}}}, "ground_state": {"method": "r²SCAN", "program": "dft", "energy_above_hull_meV_per_atom": 33, "magnetic_order": "antiferromagnetic"}, "notes_on_the_results": {"notes": ["By Löwdin's projections, V's d orbitals hold 3.78 electrons, and dxy + dx²−y² − (dxz + dyz)/2 − dz² is +0.07, with z along the axis of Vzz. These counts move charge from anions to cations, so they compare only between sites with like neighbours, and to about 0.03 electron. A positive imbalance makes Vzz more positive, but uneven p orbitals, which aren't counted, often outweigh it.", "At Ti, S1 and S2, a coarser mesh of k-points may change the gradient by up to a quarter, or by 0.04 × 10²¹ V/m² where it is small.", "Where the asymmetry is near 1, Vzz's sign and axis say little."]}, "run_times": {"this_property": ["r²SCAN single point with electric field gradients, 2 runs (7 atoms, spin-polarised): 73 s (1,620 k-points) and 2.1 min (3,645 k-points) on 16 vCPUs (AMD EPYC).", "r²SCAN single point (7 atoms, 768 k-points, spin-polarised): 47 s on 16 vCPUs (AMD EPYC).", "Together these used 66 vCPU-minutes."]}}